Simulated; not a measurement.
{"formula": "Ag2S", "space_group": "Cmcm", "property": "dielectric response", "method": {"name": "r²SCAN perturbation theory, at 0 K", "program": "dft"}, "notes": ["In our tests on crystals that have gaps under 1.5 eV and no Pb or Bi, the electronic permittivity was up to 40% off.", "The indices and the reflectance, at normal incidence, hold well below the gap and above the vibrations, and the polarisability is by Clausius and Mossotti's relation. A single permittivity is a mean over directions, and the single index and the reflectance follow from the mean electronic permittivity. The principal indices are listed lowest first, and the birefringence is their spread.", "Tensors have x along a and y in the plane of a and b, and a Born tensor is that of the atom at its site's listed position, with a row for each direction of the field. An element's sites are numbered in the structure's order.", "The listed frequencies are harmonic, at Γ and transverse, with each degenerate set given once. Stability away from Γ wasn't calculated.", "The remaining notes are on the crystal's structure and ground state.", "r²SCAN puts Cu's and Ag's filled d levels too high, so such a compound's gap is typically 0.6 to 1.1 eV too narrow, and can close."], "caution": "Some of these results are doubtful; see the notes after them.", "structure": {"cell": {"a": 4.759, "b": 6.964, "c": 7.379}, "sites": [["Ag", "4a", 0, 0, 0], ["Ag", "4c", 0, 0.3872, 0.25], ["S", "4c", 0, 0.7751, 0.25]], "relaxed_in": "r²SCAN", "starting_structure": "a measured one from the Crystallography Open Database"}, "values": {"static_permittivity": 12.1, "electronic_permittivity": 8.25, "ionic_permittivity": 3.8, "refractive_index": 2.87, "principal_refractive_indices": [2.714, 2.887, 3.008], "birefringence": 0.294, "reflectance_below_the_gap": 0.234, "electronic_polarisability_Å3_per_formula_unit": 10.3, "static_permittivity_tensor": [[12.0, 0, 0], [0, 11.6, 0], [0, 0, 12.5]], "electronic_permittivity_tensor": [[9.05, 0, 0], [0, 8.34, 0], [0, 0, 7.37]], "born_charges_e": [{"site": "Ag1", "mean": 0.8, "tensor": [[0.55, 0, 0], [0, 0.8, -0.1], [0, -0.24, 1.04]]}, {"site": "Ag2", "mean": 1.01, "tensor": [[1.39, 0, 0], [0, 1.11, 0], [0, 0, 0.53]]}, {"site": "S", "mean": -1.81, "tensor": [[-1.94, 0, 0], [0, -1.91, 0], [0, 0, -1.57]]}], "infrared_active_frequencies_cm-1": [33, 45, 49, 66, 105, 250, 275, 287], "permittivity_that_each_adds": [0.02, 1.44, 0.01, 0.43, 0.72, 0.56, 0.36, 0.26], "other_optical_frequencies_cm-1": [35, 41, 49, 49, 220, 251, 260], "highest_polar_longitudinal_frequency_cm-1": 302}, "measured": ["Measured on Ag2S (P21/c): refractive index 3.55 (at 589 nm, only one index listed).", "Measured on Ag2S (P21/c): refractive index 3.55 (at 589 nm).", "Measured on Ag2S (P21/c): static permittivity 10 (300 K)."], "ground_state": {"method": "r²SCAN", "program": "dft", "energy_above_hull_meV_per_atom": 0, "magnetic_order": "none"}, "notes_on_the_results": {"notes": ["The k-mesh may be coarse for the vibrations. It wasn't refined further, since a small error in their forces would change the static permittivity by under 4%.", "Of the 3.80 that the ions add to the mean permittivity, 1.44 comes from the vibration at 45 cm⁻¹ (kinetic energy 80% Ag and 20% S), 0.72 from that at 105 cm⁻¹ (81% Ag and 19% S) and 0.56 from that at 250 cm⁻¹ (75% S and 25% Ag). The polar vibrations' mean frequency, weighted by what each adds and taken over inverse squares, is 65 cm⁻¹.", "The lowest optical vibration's kinetic energy is 100% Ag, and the highest one's 67% S and 33% Ag.", "The structure's symmetry forbids piezoelectricity.", "The remaining notes are on the crystal's structure and ground state.", "Its volume ends 8% larger than in the measured structure from which it began, which is beyond the usual error.", "The crystal's relaxation began in space group P2_1/c with 12 atoms in the primitive cell, and ended within 0.03 Å of the higher symmetry of space group Cmcm.", "Only estimates put some other structures of this formula higher, so one may still be lower. They rest partly on a stored DFT result in the DFT code's r²SCAN+rVV10, shifted by a fit to the scale of the DFT code's r²SCAN, and partly on a structure that a learned potential relaxed, and DFT didn't."], "on_the_method": {"known_error": "In our tests against measurements, in r²SCAN, electronic permittivities over 5, in transition metals' compounds, were typically 16% too high (12 crystals), and static ones under 20 in those compounds were 13% off (10, mostly measured at room temperature)."}}, "run_times": {"this_property": ["r²SCAN DFPT Γ-point phonons, permittivity and Born charges with their ground state (6 atoms, 144 k-points, 600-point k-mesh for the density and further k-points of its own for the field's response): 37 s on 16 vCPUs (AMD EPYC)."]}}